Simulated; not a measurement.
{"formula": "LiPaNSe", "space_group": "R-3m", "property": "band gap", "method": {"name": "HSE06, without phonons or spin–orbit coupling", "program": "dft", "known_error": "We have no test on such magnets, and in our tests on four magnetic dioxides of actinides HSE06 missed the measured gap by 0.3 eV on average."}, "notes": ["Spin–orbit coupling, which is left out, splits the 5f bands of protactinium, and may change this gap markedly.", "HSE06's band edges were sought on its k-mesh, at points where the ground state's bands lie at or near their edges, and where its own levels pointed to a narrower gap. So a place that symmetry doesn't fix is usually taken from those bands, and is only rough.", "HSE06 with spin–orbit coupling isn't set up here for magnets.", "Coordinates of k are in the reciprocal axes of the conventional cell.", "The remaining notes are on the crystal's structure and ground state.", "Few compounds of Pa have been made, so a missing competing phase is likelier than usual.", "A partly filled 5f shell has several states in r²SCAN, and a calculation can end in one that is up to 0.1 eV per atom above the lowest, with another gap and another ranking of the magnetic orders.", "r²SCAN puts the filled 5f levels of protactinium too high and the empty ones too low, so the real gap may be much wider than r²SCAN's.", "r²SCAN can choose the wrong magnetic order, or give one to a crystal that really has none."], "caution": "Some of these results are doubtful; see the notes after them.", "structure": {"cell": {"a": 3.953, "c": 31.629}, "sites": [["Li", "6c", 0, 0, 0.1941], ["Pa", "6c", 0, 0, 0.3768], ["N", "6c", 0, 0, 0.3063], ["Se", "6c", 0, 0, 0.1106]], "relaxed_in": "r²SCAN", "starting_structure": "a calculated one from the Alexandria database"}, "values": {"band_gap_eV": 0.24, "gap_type": "direct", "valence_top_at": "near k = (0.33, 0.33, 0.45)", "conduction_bottom_at": "near k = (0.33, 0.33, 0.45)", "least_direct_gap_eV": 0.24, "band_gap_with_spin_orbit_eV": null, "sizes_of_the_largest_moments_within_atomic_spheres_μB": {"Pa": 0.53}}, "ground_state": {"method": "r²SCAN", "program": "dft", "energy_above_hull_meV_per_atom": 36, "band_gap_eV": 0.55, "band_gap_with_spin_orbit_eV": 0.46, "magnetic_order": "antiferromagnetic"}, "notes_on_the_results": {"notes": ["HSE06's gap comes out well under the semilocal one, so its electrons may have settled in another state.", "The remaining notes are on the crystal's structure and ground state.", "The ground state's moments on protactinium are the spins alone, without the orbital moments that spin–orbit coupling brings. The real moments on protactinium, and their order, may be quite different, or they may vanish."]}, "run_times": {"this_property": ["HSE06 single point with band energies, 4 runs (8 atoms, 64 k-points, spin-polarised): from 88 s (bands at 5 k-points) to 10 min (bands at 19 k-points) on 16 vCPUs, summing to 23 min.", "PBEsol+U single point, 2 runs (8 atoms, 25 k-points, spin-polarised): 7 to 11 s each on 4 vCPUs (Intel Xeon).", "PBEsol+U search for the lowest filling of the orbitals (8 atoms, 25 k-points, spin-polarised, light settings): 7 s on 4 vCPUs (Intel Xeon).", "Together these used 6.1 vCPU-hours."]}}